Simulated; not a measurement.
{"what": "the N 1s and Si 2p XPS lines at a defect", "defect": "a dangling bond on N, backed by two Ga and one Al", "place": "1.0 Å into the Al₀.₂₅Ga₀.₇₅N from interface 2, the N face, (000-1), of Al₀.₂₅Ga₀.₇₅N under Si₃N₄", "stack": "Si₃N₄ on the polar faces of Al₀.₂₅Ga₀.₇₅N", "series": ["XPS lines: the dangling bonds of one stack, in a stack of Si₃N₄ on the polar faces of Al₀.₂₅Ga₀.₇₅N"], "model": "The clean cell has 292 atoms and is 11.5 × 11.5 Å in the plane. It repeats 12 Å of Al₀.₂₅Ga₀.₇₅N and 11 Å of amorphous Si₃N₄, with no vacuum. In the plane the Al₀.₂₅Ga₀.₇₅N has r²SCAN's lattice constant of GaN (a = 3.184 Å). About a quarter of each plane's cations are Al, at random, but its band edges are an ordered alloy's. The film is one small network of about 3.0 g/cm³, which stands in for the glass. 10% of its atoms are H, which its band edges and permittivity leave out. Interface 1 has ten Ga–N and three Al–N bonds to the film. Interface 2 has seven N–Si bonds to the film, with three threefold N atoms left unbonded to it. Both faces' bonding was chosen by counting electrons, to fill every bond and to offset the crystal's polarisation. In r²SCAN the highest filled level, which lies mostly on N in the film, is 0.5 eV over the channel's valence edge. The cell has one twofold N atom, five fourfold N atoms and one fivefold Si atom. The cell has the bonds of a model of Si₃N₄ on the polar faces of GaN. That is one of 48 networks that were annealed by switching bonds under a model of springs, with 21 H atoms on chosen sorts of site. The learned potential PET-MAD relaxed the lowest, and r²SCAN chose among eight for a low energy, a clean gap, a small field in the channel and a usual density. The cell was aged until 47 anneals and pushes with PET-MAD proposed nothing that r²SCAN put 0.01 eV lower. r²SCAN then relaxed its atoms and its period. A real interface has many local structures, and this is only one.", "method": "XPS binding energies by ΔSCF in VASP 6.6.1, with plane waves to 420 eV and PAW potentials, in the screened hybrid HSE06, the meta-GGA r²SCAN and the GGA PBEsol, each self-consistent. A binding energy is the total energy with one core electron taken from one atom, less the ground state's, with the atoms held. The valence electrons relax about the hole. The hole is spherical and has no spin, and the other core electrons are frozen, so there are no multiplets, spin–orbit splittings, satellites or widths. The structures were relaxed beforehand in our DFT code's HSE06. The runs have the one k-point (¼, ¼, ¼). The electron leaves the cell, and the hole's periodic images are removed by this study's own solution of Komsa and Pasquarello's model, with the layers' calculated optical permittivities. That leaves a lone hole at its nearest interface, with the thick layer on each side going on for ever, and with any layer of under 8.5 Å between them as it is. No layer has free carriers. The defect has the lowest form that a search found near its site, from starts that were built by rule or proposed by learned potentials. It's named as it was built, and its bonds show what it became. Only a few of the added and near atoms have a hole. Most near ones were picked for a bond to an added atom or for the largest change of their potential in our DFT code, so they aren't typical. Each charge has the spin that a search for lower electronic states found in our DFT code, and keeps it with the hole. Of the charges that stayed at the defect, those given are up to three that HSE06 has lowest as the Fermi level crosses the gap of Al₀.₂₅Ga₀.₇₅N, with the one at its top, and the neutral one of a bare O vacancy. None under −4 was tried, and those over +4 only for some impurities and added protons. The defect's own images are removed by that model too, with static permittivities, and its cell is lined up with the clean stack at the far atoms. The PAW files are Al_GW, Ga_d, H, N and Si_GW. VASP's warning from BRMIX comes once, as a charged cell's run starts from neutral atoms' densities, and is harmless there. Where mixing didn't settle, a run went on by direct minimisation, and any error from FEXCP is that first try's.", "known_errors": "Against measurements, this study's HSE06 values (r²SCAN's at metals) were off on average by 0.32 eV (28.4%) in 55 shifts of atoms at interfaces or defects (with the right sign in 50 of the 51 of 0.3 eV or more), 0.33 eV (12.1%) in 16 shifts between layers (with the right sign in 16 of the 16 of 0.3 eV or more) and 0.42 eV (42% of a typical shift of 1 eV) in 38 lines counted from another element's or from a metal's Fermi level. Our marks are 25% with nine right signs in ten for each of the first two groups, and 0.5 eV for the third. By those, the first misses. Without GeO₂'s values, whose miss led us to change Ge's PAW file, the first group was 0.29 eV (26.6%) off, and the first misses. 49 more measured values have no calculated one. A measured peak's assignment to a bonding is itself often inferred, and some were measured on another shell, as Ga's and Ge's 3d. Of the shifts in the first two groups, Si's 36 were 0.20 eV (10.8%) off. As a test of the frozen core, HSE06's shifts between gas molecules were set against all-electron ΔSCF in PySCF: N 1s was, on average over 5 shifts, 0.07 eV (2%) off; Si 2p was, on average over 5 shifts, 0.26 eV (12%) too large. In r²SCAN, a cell of twice the area moved six shifts in three clean stacks by up to 0.04 eV (4% of a shift of 1 eV), and a 4 × 4 mesh of k-points by up to 0.01. A shift between two layers includes this model's interface dipole. Its error can only be judged from the band offsets, which have the functional's own error too. In our DFT code's HSE06 its barrier for holes from Al₀.₂₅Ga₀.₇₅N into amorphous Si₃N₄, at its (0001) face, is 0.83 eV (19% of the latter layer's calculated gap) under one laboratory's measurement. Over this study's defects the size checks average 0.02, 0.03 and 0.07 eV at charges 0, ±1 and ±2 (about 9, 3 and 6% of the initial-state changes), though far-reaching forms have none. At ±3 and ±4, where few have one, the correction for the defect's images averages 0.4 eV (25%). No higher charge has one, so those are the least sure. ", "notes": ["With the defect in charge +1, the defect has rebonded, and left the site at which it was built; some of its carriers may lie in one of the stack's own traps, and not on the defect.", "With the defect in charge −1, the defect has rebonded, and left the site at which it was built."], "conventions": "A shift is positive where the binding energy is higher, and counts from a layer's mean line in the clean stack: N 1s from that of the Al₀.₂₅Ga₀.₇₅N and Si 2p from that of the amorphous Si₃N₄. A mean line is that of the layer's regular inner atoms, with their mean initial state and the mean screening of up to three of them. A shift's initial-state part is that of the core's Kohn–Sham level in the ground state, and its final-state part is the rest, which comes from how the hole is screened. Each binding energy is calculated as a difference from the same line in a gas, and put on an absolute scale by the measured N 1s at 405.56 eV in NH₃ (as given in Huang, J. Chem. Theory Comput., 20, 7990, 2024) and Si 2p at 107.3 eV in SiH₄ (as given in Ozaki, arXiv:1607.05544, 2016). A shift uses no measured value. The valence edge of Al₀.₂₅Ga₀.₇₅N is its bulk's, at the layer's middle in the clean stack, in each functional's own bands, and a crystal's includes spin–orbit coupling. Its distance from this cell's last filled level is our DFT code's, with r²SCAN's for PBEsol. A measurement from the Fermi level is higher by that level's height over the edge. An IAO charge is an atom's charge in our DFT code's intrinsic atomic orbitals, in HSE06, without the hole. Atoms keep their numbers in the clean stack. A depth counts from the plane that divides two layers, which an interface's own atoms can lie on either side of. Interface 1 is the metal face, (0001), of Al₀.₂₅Ga₀.₇₅N under Si₃N₄. Interface 2 is the N face, (000-1), of Al₀.₂₅Ga₀.₇₅N under Si₃N₄. Added atoms follow the last. A change is an atom's binding energy with the defect, less its own in the clean stack. Places in Å count from the defect's centre, with z across the layers. A size check is what a cell of twice the area, relaxed again, would add to a line's initial-state part, going by the potential at that atom in our DFT code's HSE06. The values don't include it.", "mean_lines_of_the_clean_stack": [{"line": "N 1s", "layer": "Al₀.₂₅Ga₀.₇₅N", "inner_atoms": 45, "of_which_a_hole_counts_in_the_mean": 1, "shift_eV": "the zero", "N 1s binding energy from the valence edge of Al₀.₂₅Ga₀.₇₅N, eV": {"HSE06": 395.01, "r²SCAN": 395.48, "PBEsol": 395.91}, "standard_deviation_of_their_initial_state_shifts_in_PBEsol_eV": 0.23, "slope_of_the_layer's_initial_state_shifts_along_z_in_PBEsol_eV_per_nm": -0.14, "part of the line that is screening by the other layers, in the continuum model, eV": 0.01}, {"line": "Si 2p", "layer": "amorphous Si₃N₄", "inner_atoms": 28, "of_which_a_hole_counts_in_the_mean": 3, "shift_eV": "the zero", "Si 2p binding energy from the valence edge of Al₀.₂₅Ga₀.₇₅N, eV": {"HSE06": 99.85, "r²SCAN": 100.35, "PBEsol": 100.45}, "standard_deviation_of_their_initial_state_shifts_in_PBEsol_eV": 0.46, "slope_of_the_layer's_initial_state_shifts_along_z_in_PBEsol_eV_per_nm": 0.28, "part of the line that is screening by the other layers, in the continuum model, eV": -0.02}, {"line": "N 1s", "layer": "amorphous Si₃N₄", "inner_atoms": 38, "of_which_a_hole_counts_in_the_mean": 3, "shift_eV": {"HSE06": 0.16, "r²SCAN": 0.19, "PBEsol": 0.14}, "N 1s binding energy from the valence edge of Al₀.₂₅Ga₀.₇₅N, eV": {"HSE06": 395.16, "r²SCAN": 395.67, "PBEsol": 396.05}, "standard_deviation_of_their_initial_state_shifts_in_PBEsol_eV": 0.32, "slope_of_the_layer's_initial_state_shifts_along_z_in_PBEsol_eV_per_nm": 0.28, "part of the line that is screening by the other layers, in the continuum model, eV": -0.02}], "the_same_atoms_in_the_clean_stack": [{"atom": "N14", "place": "1.0 Å into the Al₀.₂₅Ga₀.₇₅N from interface 2", "bonds_angstrom": {"H161": 1.008, "Al30": 1.889, "Ga27": 1.93, "Ga19": 1.953}, "iao_charge": -0.86, "N 1s shift, eV": {"HSE06": 0.84, "r²SCAN": 0.86, "PBEsol": 0.75}, "parts_of_PBEsol's_shift_eV": {"initial_state": 0.28, "final_state": 0.47}}, {"atom": "Si204", "place": "2.0 Å into the amorphous Si₃N₄ from interface 2", "bonds_angstrom": {"N173": 1.693, "N237": 1.747, "N263": 1.798, "N183": 1.803}, "iao_charge": 1.42, "Si 2p shift, eV": {"HSE06": -0.11, "r²SCAN": -0.12, "PBEsol": -0.1}, "parts_of_PBEsol's_shift_eV": {"initial_state": -0.09, "final_state": -0.01}}, {"atom": "N173", "place": "1.6 Å into the amorphous Si₃N₄ from interface 2", "bonds_angstrom": {"Si230": 1.687, "Si204": 1.693}, "bond_angles_degrees": [133], "iao_charge": -1.19, "N 1s shift, eV": {"HSE06": -1.08, "r²SCAN": -1.02, "PBEsol": -1.0}, "parts_of_PBEsol's_shift_eV": {"initial_state": -1.31, "final_state": 0.31}}], "with_the_defect": [{"charge": "+1", "net_spin_moment_mu_B": 0, "place": "0.6 Å into the Al₀.₂₅Ga₀.₇₅N from interface 2", "new_bonds_angstrom": {"N14–Si204": 1.78, "N173–N237": 1.51}, "broken_bonds_angstrom": {"Si204–N237": 2.39}, "atoms_with_a_hole": [{"atom": "N14", "which": "0.0 Å from the defect's centre", "place": "0.6 Å into the Al₀.₂₅Ga₀.₇₅N from interface 2", "bonds_angstrom": {"Si204": 1.777, "Al30": 1.916, "Ga27": 1.99, "Ga19": 2.069}, "iao_charge": -0.95, "N 1s shift, eV": {"HSE06": 1.06, "r²SCAN": 1.03, "PBEsol": 0.96}, "parts_of_PBEsol's_shift_eV": {"initial_state": 0.84, "final_state": 0.12}, "change_eV": {"HSE06": 0.22, "r²SCAN": 0.17, "PBEsol": 0.21}, "parts_of_PBEsol's_change_eV": {"initial_state": 0.56, "final_state": -0.35}, "size_check_eV": 0.03}, {"atom": "Si204", "which": "1.8 Å from the defect's centre", "place": "1.2 Å into the amorphous Si₃N₄ from interface 2", "bonds_angstrom": {"N263": 1.725, "N14": 1.777, "N183": 1.79, "N173": 1.801}, "iao_charge": 1.47, "Si 2p shift, eV": {"HSE06": 0.61, "r²SCAN": 0.58, "PBEsol": 0.56}, "parts_of_PBEsol's_shift_eV": {"initial_state": 0.62, "final_state": -0.06}, "change_eV": {"HSE06": 0.72, "r²SCAN": 0.7, "PBEsol": 0.66}, "parts_of_PBEsol's_change_eV": {"initial_state": 0.71, "final_state": -0.05}, "size_check_eV": 0.03}, {"atom": "N173", "which": "3.1 Å from the defect's centre", "place": "2.2 Å into the amorphous Si₃N₄ from interface 2", "bonds_angstrom": {"N237": 1.509, "Si204": 1.801, "Si230": 1.9}, "bond_angles_degrees": [92, 108, 160], "iao_charge": -0.72, "N 1s shift, eV": {"HSE06": 2.15, "r²SCAN": 2.12, "PBEsol": 2.0}, "parts_of_PBEsol's_shift_eV": {"initial_state": 1.74, "final_state": 0.26}, "change_eV": {"HSE06": 3.22, "r²SCAN": 3.14, "PBEsol": 3.0}, "parts_of_PBEsol's_change_eV": {"initial_state": 3.05, "final_state": -0.05}, "size_check_eV": 0.02}], "near_atoms_angstrom": {"N14": [0.0, 0.0, 0.0], "Si204": [-0.15, 0.13, -1.77], "Al30": [1.71, 0.55, 0.67], "Ga27": [-0.56, -1.74, 0.79], "Ga19": [-1.43, 1.3, 0.73], "N263": [-1.84, -0.05, -2.06], "N183": [0.61, 1.66, -2.28], "N173": [0.48, -1.24, -2.76], "N45": [1.66, 0.5, 2.58], "N15": [3.02, -0.75, 0.19], "N13": [0.76, -3.05, 0.27], "N9": [2.22, 2.25, -0.13], "N7": [-1.02, 3.04, 0.21], "N34": [-1.45, 1.22, 2.69], "H174": [0.75, -3.13, -0.74], "H162": [3.12, -0.73, -0.82], "N42": [-0.6, -1.79, 2.73]}, "PBEsol's initial-state changes of the near atoms' lines, with no hole, eV": {"N14 1s": 0.56, "Si204 2p": 0.71, "Al30 2p": 0.32, "Ga27 2p": 0.44, "Ga19 2p": 0.44, "N263 1s": 0.32, "N183 1s": 0.15, "N173 1s": 3.05, "N45 1s": 0.32, "N15 1s": 0.45, "N13 1s": 0.49, "N9 1s": 0.23, "N7 1s": 0.11, "N34 1s": 0.33, "N42 1s": 0.37}}, {"charge": "−1", "net_spin_moment_mu_B": 0, "place": "0.7 Å into the Al₀.₂₅Ga₀.₇₅N from interface 2", "new_bonds_angstrom": {"N14–Si204": 1.87}, "broken_bonds_angstrom": {"Si204–N237": 2.43}, "atoms_with_a_hole": [{"atom": "N14", "which": "0.0 Å from the defect's centre", "place": "0.7 Å into the Al₀.₂₅Ga₀.₇₅N from interface 2", "bonds_angstrom": {"Si204": 1.866, "Al30": 1.896, "Ga27": 1.956, "Ga19": 1.982}, "iao_charge": -0.94, "N 1s shift, eV": {"HSE06": -0.02, "r²SCAN": -0.02, "PBEsol": -0.01}, "parts_of_PBEsol's_shift_eV": {"initial_state": -0.16, "final_state": 0.15}, "change_eV": {"HSE06": -0.86, "r²SCAN": -0.88, "PBEsol": -0.76}, "parts_of_PBEsol's_change_eV": {"initial_state": -0.43, "final_state": -0.33}, "size_check_eV": -0.03}, {"atom": "Si204", "which": "1.9 Å from the defect's centre", "place": "1.2 Å into the amorphous Si₃N₄ from interface 2", "bonds_angstrom": {"N173": 1.714, "N263": 1.775, "N183": 1.834, "N14": 1.866}, "iao_charge": 1.44, "Si 2p shift, eV": {"HSE06": -0.56, "r²SCAN": -0.57, "PBEsol": -0.53}, "parts_of_PBEsol's_shift_eV": {"initial_state": -0.45, "final_state": -0.08}, "change_eV": {"HSE06": -0.45, "r²SCAN": -0.45, "PBEsol": -0.43}, "parts_of_PBEsol's_change_eV": {"initial_state": -0.36, "final_state": -0.07}, "size_check_eV": -0.04}, {"atom": "N173", "which": "2.8 Å from the defect's centre", "place": "1.4 Å into the amorphous Si₃N₄ from interface 2", "bonds_angstrom": {"Si230": 1.663, "Si204": 1.714}, "bond_angles_degrees": [151], "iao_charge": -1.18, "N 1s shift, eV": {"HSE06": -1.8, "r²SCAN": -1.72, "PBEsol": -1.65}, "parts_of_PBEsol's_shift_eV": {"initial_state": -1.94, "final_state": 0.29}, "change_eV": {"HSE06": -0.73, "r²SCAN": -0.71, "PBEsol": -0.66}, "parts_of_PBEsol's_change_eV": {"initial_state": -0.63, "final_state": -0.03}, "size_check_eV": -0.03}], "near_atoms_angstrom": {"N14": [0.0, 0.0, 0.0], "Si204": [-0.01, -0.19, -1.86], "Al30": [1.71, 0.54, 0.6], "Ga27": [-0.5, -1.73, 0.77], "Ga19": [-1.37, 1.29, 0.63], "N263": [-1.77, -0.11, -2.08], "N173": [0.83, -1.67, -2.09], "N183": [0.98, 1.27, -2.35], "H174": [0.76, -2.85, -0.74], "N45": [1.7, 0.52, 2.54], "N15": [3.06, -0.74, 0.16], "N13": [0.8, -3.06, 0.28], "N9": [2.24, 2.27, -0.14], "N7": [-0.96, 3.05, 0.17], "N34": [-1.41, 1.24, 2.63], "H162": [3.04, -0.76, -0.86], "Ga59": [-0.07, 0.02, 3.28]}, "PBEsol's initial-state changes of the near atoms' lines, with no hole, eV": {"N14 1s": -0.43, "Si204 2p": -0.36, "Al30 2p": -0.31, "Ga27 2p": -0.27, "Ga19 2p": -0.25, "N263 1s": -0.66, "N173 1s": -0.63, "N183 1s": -0.67, "N45 1s": -0.15, "N15 1s": -0.23, "N13 1s": -0.54, "N9 1s": -0.35, "N7 1s": -0.39, "N34 1s": -0.19, "Ga59 2p": -0.25}}], "agreement_of_the_functionals_on_the_changes": {"margin": 0.1, "all methods": {"on_each_atom's_sign": {"agree": 6, "disagree": 0}, "on_each_pair's_order": {"agree": 14, "disagree": 0, "too_close_to_tell": 1}}, "r²SCAN against HSE06": {"on_each_atom's_sign": {"agree": 6, "disagree": 0}, "on_each_pair's_order": {"agree": 15, "disagree": 0}, "mean_difference": -0.025, "mean_absolute_difference_as_percent_of_the_mean_size": 3.1, "mean_absolute_difference_in_changes_between_atoms_as_percent_of_their_mean_size": 2.6}, "PBEsol against HSE06": {"on_each_atom's_sign": {"agree": 6, "disagree": 0}, "on_each_pair's_order": {"agree": 14, "disagree": 0, "too_close_to_tell": 1}, "mean_difference": -0.0167, "mean_absolute_difference_as_percent_of_the_mean_size": 7.7, "mean_absolute_difference_in_changes_between_atoms_as_percent_of_their_mean_size": 7.9}}, "median minutes for one hole on 32 CPUs, with each functional starting from the last one's orbitals": {"PBEsol": 4.8, "r²SCAN": 5.0, "HSE06": 39.8}, "run_times": ["single points of the ground state in VASP, in PBEsol, then r²SCAN, then HSE06, 3 runs (291 to 292 atoms): 3,664 to 4,399 s each on 32 vCPUs (AMD EPYC, Intel Xeon).", "single points with a core hole in VASP, in PBEsol, then r²SCAN, then HSE06, 16 runs (291 to 292 atoms): 1,746 to 3,864 s each on 32 vCPUs (AMD EPYC, Intel Xeon)."]}